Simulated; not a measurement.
{"formula": "CaMoO4", "space_group": "I4_1/a", "property": "the electronic and static permittivities, Born charges and optical vibrations at Γ", "method": {"name": "the dielectric response, starting from the crystal as relaxed in PBE+D3", "program": "our DFT code", "run_in": "PBE+D3", "as_run": ["Our DFT code calculated the response to a field and the vibrations at Γ by perturbation theory in PBE+D3, for the relaxed crystal."], "by_quantity": ["birefringence: PBE+D3, of the electrons alone, at long wavelengths; in size", "refractive index: PBE+D3, of the electrons alone, at long wavelengths"], "in_general": "Perturbation theory gives the electronic permittivity and, except in most magnets, the Born charges. Where it can't take the ground state's functional, another stands in. Harmonic vibrations give the ions' part. Against measurements, r²SCAN's electronic permittivity was typically 5% off (HSE06's 2%), at worst 31% high or 66% low, and the top frequency 3%. Across 120 crystals, r²SCAN's static permittivity was typically 4% off below 20, and 21% above. Our DFT code gives the electrons' response and force constants. A repeat uses VASP. Our own scripts take slopes where runs give only forces or Berry phases, impose symmetry and sum rules, find the modes, and apply Gonze and Lee's formulas."}, "notes": ["Our DFT code calculated the response to a field and the vibrations at Γ by perturbation theory in PBE+D3, for the relaxed crystal."], "values": {"electronic_permittivity": 3.96, "static_permittivity": 11.7, "refractive_index": 1.991, "birefringence": 0.006, "lowest_optical_vibration_at_Γ_in_cm⁻¹": 111, "highest_vibration_at_Γ_without_the_longitudinal_shift_in_cm⁻¹": 871, "highest_vibration_at_Γ_with_the_longitudinal_shift_in_cm⁻¹": 892}, "structure": {"origin_choice": 2, "cell": {"a": 5.235, "c": 11.433}, "sites": [["Ca", "4a", 0, 0.25, 0.125], ["Mo", "4b", 0, 0.25, 0.625], ["O", "16f", 0.1495, 0.0059, 0.7097]], "relaxed_in": "PBE+D3", "starting_structure": "a measured one from the Crystallography Open Database"}, "notes_on_the_results": {"notes": ["Electronic permittivity ε∞, with the ions held: 3.96 in the plane of a and b and 3.98 along c, with a mean of 3.96. Well below the gap and above the vibrations, the mean gives a refractive index of 1.991, and the birefringence is 0.006, with the higher index for a field along c.", "Born charges in e, as means over directions: Ca +2.93, Mo +4.42, O −1.84 (principal values −3.29, −1.19 and −1.03).", "Static permittivity, with the ions free and the cell held: 12.5 in the plane of a and b and 10.1 along c, with a mean of 11.7. Of the 7.74 that the ions add to the mean, 3.42 comes from the vibration at 194 cm⁻¹ (kinetic energy 76% Ca and 15% Mo), 1.07 from that at 241 cm⁻¹ (82% O and 11% Ca) and 1.01 from that at 146 cm⁻¹ (96% O). The polar vibrations' mean frequency, weighted by what each adds and taken over inverse squares, is 207 cm⁻¹.", "Optical vibrations at Γ, without the longitudinal shift, run from 111 to 871 cm⁻¹, and number 33. The lowest one's kinetic energy is 73% Mo and 24% O, and the highest one's 100% O. With the field that a long polar wave brings, the highest frequency in any direction is 892 cm⁻¹, and that vibration's kinetic energy is 79% O and 21% Mo."]}, "run_times": {"this_calculation": ["Our DFT code, PBE+D3 DFPT Γ-point phonons, permittivity and Born charges with their ground state (12 atoms, 75 k-points): 35 s on 16 vCPUs (Intel Xeon)."]}}